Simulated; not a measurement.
{"formula": "Cs2SO4", "space_group": "Pnma", "property": "relaxed structure and ground state", "method": {"name": "rVV10", "program": "VASP 6.6.1", "in_general": "The crystal is relaxed with density functional theory in VASP, a plane-wave PAW code, using rVV10, a nonlocal van der Waals functional, with spin. DFT starts from a learned potential's guess (PET-MAD or PET-OMat) where that lies near the starting structure, and from the starting structure too where the guess goes far. A few collinear magnetic orders are tried wherever a moment survives, and the relaxation keeps the starting symmetry unless such an order lowers it. All this is at 0 K, for perfectly ordered crystals, without zero-point energy, spin–orbit coupling or a Hubbard U. VASP gives the energies, forces and stresses, and our own optimiser moves the atoms and the cell, with the stress corrected for the finite cutoff."}, "structure": {"cell": {"a": 8.188, "b": 6.246, "c": 10.926}, "sites": [["Cs", "4c", 0.0126, 0.25, 0.2007], ["Cs", "4c", 0.3241, 0.25, 0.9089], ["S", "4c", 0.2596, 0.25, 0.5825], ["O", "4c", 0.2015, 0.25, 0.4512], ["O", "4c", 0.443, 0.25, 0.5877], ["O", "8d", 0.1942, 0.053, 0.6457]], "relaxed_in": "rVV10", "starting_structure": "a measured one from the Crystallography Open Database", "before_relaxation": {"space_group": "Pnma", "cell": {"a": 8.239, "b": 6.256, "c": 10.937}, "sites": [["Cs", "4c", 0.0112, 0.25, 0.2015], ["Cs", "4c", 0.323, 0.25, 0.9094], ["S", "4c", 0.2594, 0.25, 0.5827], ["O", "4c", 0.2023, 0.25, 0.4546], ["O", "4c", 0.4374, 0.25, 0.5867], ["O", "8d", 0.1961, 0.0576, 0.6446]]}}, "values": {"volume_Å3_per_atom": 19.96, "density_g_per_cm3": 4.3, "formation_energy_eV_per_atom": -1.975, "band_gap_eV": 5.07, "least_direct_gap_eV": 5.09, "magnetic_order": "none"}, "measured": ["Measured at an unlisted temperature: a = 8.239 Å, b = 6.256 Å and c = 10.937 Å (Weber et al., Journal of Physics: Condensed Matter 1, 8543, 1989; COD 1530987). The relaxed volume is 0.9% smaller. In the measured cell, the relaxed fractional coordinates put every atom within 0.05 Å of its measured place."], "notes_on_the_results": {"notes": ["Relaxed Cs₂SO₄: space group Pnma, 28 atoms in the primitive cell, 19.96 Å³ per atom, 4.30 g/cm³", "Neighbours: Cs1 has 9 O at 3.04 to 3.38 Å. Cs2 has 11 O at 3.12 to 3.64 Å [2 more O at 4.28 Å]. S has 4 O (1 at 1.50 and 3 at 1.51 Å). O1 has 1 S at 1.51 Å and 5 Cs at 3.04 to 3.45 Å. O2 has 1 S at 1.50 Å and 5 Cs at 3.12 to 3.64 Å. O3 has 1 S at 1.51 Å and 5 Cs at 3.04 to 3.32 Å. The shortest Cs–S distance is 3.57 Å.", "Formation energy: −1.975 eV per atom, from bcc Cs (space group Im-3m), orthorhombic S₈ (space group Fddd) and O₂ molecules.", "Magnetism: no moments survive from a start with parallel spins.", "Band gap (rVV10): 5.07 eV, indirect, from a point near k = (0, 0.25, 0) to Γ. At their nearest, the two edges' k-points lie 0.25 Å⁻¹ apart. The least direct gap is 5.09 eV, at Γ. Here k is in the reciprocal axes of the conventional cell."]}, "run_times": {"this_calculation": ["VASP, rVV10 single point, 2 runs (28 atoms): 65 s (12 k-points, spin-polarised, light settings) and 2.5 min (54 k-points) on 32 vCPUs.", "The learned potential PET-OMat, finite-difference Hessian to precondition DFT's relaxation (28 atoms): 8 s on 4 vCPUs (AMD EPYC).", "VASP, rVV10 relaxation (28 atoms, 12 k-points, 5 steps): 7.3 min on 32 vCPUs (AMD EPYC).", "VASP, rVV10 single point with band energies (28 atoms, 24 k-points, bands at 54 k-points): 3.6 min on 32 vCPUs (AMD EPYC).", "Together these used 7.7 vCPU-hours."]}}